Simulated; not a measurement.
{"formula": "Rb3LaSm2Te6", "space_group": "C2/m", "property": "refractive index and optical absorption", "method": {"name": "r²SCAN+rVV10 by independent particles, moved to HSE06's gap, without excitons, local fields, phonons or spin–orbit coupling", "program": "our DFT code", "known_error": "We have no test with 4f electrons held in the core, and in our tests on 54 other crystals with direct gaps over 1.2 eV, it missed the refractive index measured below the gap by 3% on average."}, "notes": ["If p, d or f levels of Te form a band edge, spin–orbit coupling mixes them, which can brighten a weak or forbidden transition, though not one that parity forbids, and can shrink the spread between polarisations. The 4f electrons of Sm are held in the core, so every transition from or to them is missing, and the real crystal can absorb light below these onsets. r²SCAN+rVV10 misplaces the f levels of La, so the transitions from or to them are unreliable.", "Spin–orbit coupling, which is left out, may lower the onsets.", "The onsets share the error of HSE06's gap. In our tests on six semiconductors with 4f electrons in the core, HSE06's gap was narrower than the measured one, mostly an edge of absorption, by 0.35 eV on average and by up to 0.6.", "Coordinates of k are in the reciprocal axes of the conventional cell.", "The remaining notes are on the crystal's structure and ground state.", "Sm is calculated as trivalent, with its 4f electrons held in the core, so their moment and levels are left out. Its PAW file is pslibrary's, regenerated with an added f projector that was set by agreement with VASP.", "Sm's empty 4f level may really lie below the conduction band, and narrow the gap.", "The ground state leaves out spin–orbit coupling, which may narrow its gap.", "The gap in r²SCAN+rVV10 is typically 20 to 30% too narrow, by our tests."], "values": {"refractive_index_at_long_wavelengths": 2.46, "electronic_permittivity": 6.03, "refractive_index_at_589_nm": 2.76, "refractive_index_at_589_nm_by_polarisation": {"perpendicular to the ab plane": 2.57, "along b": 2.85, "along a": 2.85}, "birefringence_at_long_wavelengths": 0.157, "birefringence_at_589_nm": 0.283, "abbe_number": null, "onset_of_direct_absorption_at_1_per_μm_eV": 2.72, "onset_above_band_gap_eV": 0.69, "onset_of_direct_absorption_at_10_per_μm_eV": 2.84, "direct_absorption_at_589_nm_per_μm": 0, "efficiency_of_an_ideal_solar_cell_0.5_μm_thick_by_direct_absorption_percent": 6.2}, "structure": {"cell": {"a": 7.98, "b": 13.823, "c": 8.846, "beta": 107.51}, "sites": [["Rb", "2a", 0, 0, 0], ["Rb", "4g", 0, 0.3354, 0], ["La", "2d", 0, 0.5, 0.5], ["Sm", "4h", 0, 0.167, 0.5], ["Te", "4i", 0.2284, 0, 0.7064], ["Te", "8j", 0.2394, 0.3299, 0.7073]], "relaxed_in": "r²SCAN+rVV10", "starting_structure": "a calculated one from the Alexandria database"}, "ground_state": {"method": "r²SCAN+rVV10", "program": "our DFT code", "energy_above_hull_meV_per_atom": 2, "magnetic_order_without_4f_moments": "none"}, "notes_on_the_results": {"notes": ["Every transition is moved up by 0.39 eV, which makes the least direct gap 2.54 eV, as in HSE06. The band gap in HSE06 is 2.02 eV, and without phonons nothing is absorbed between the two.", "The transition across r²SCAN+rVV10's least direct gap, at a point near k = (0, 0.84, 0), is forbidden or nearly so: its Kane energy 2|p|²/m is under 0.01 eV. The first transition at that point whose mean Kane energy is 1 eV or more lies 0.37 eV higher.", "Some polarisation reaches 1 per μm at 2.71 eV, and at 2.81 eV all of them do, a spread of 0.10 eV. The first polarisation lies along a and the last perpendicular to the ab plane, 88° apart.", "Up to 10 eV, the mean ε₂, smoothed by 0.1 eV, has peaks of 10 at 3.2 eV and 8.4 at 5.7 eV.", "The mean index rises by 0.4000 from 656 to 486 nm, for an Abbe number of 4.4, which doesn't count, since the crystal absorbs at or near those wavelengths.", "Sunlight (AM1.5G) offers 14.1 mA/cm² above the band gap of 2.02 eV, of which a film 500 nm thick on a mirror, with no reflection at its front, absorbs 4.0 by direct transitions. With only the radiative loss of a perfect absorber with that gap, a film's efficiency would be 6.2%. With so indirect a gap a real film also absorbs with a phonon's help, as silicon does, and could be far more efficient."]}, "run_times": {"this_property": ["Our DFT code, HSE06 single point with band energies (12 atoms, 3×3×3 k-mesh, bands at 8 k-points): 8.0 min on 16 vCPUs (Intel Xeon).", "Our DFT code, r²SCAN+rVV10 single point with independent-particle optics (12 atoms, 36 k-points, 178 bands, k·p interpolation between the k-points): 3.3 min on 4 vCPUs (Intel Xeon).", "Our DFT code, r²SCAN+rVV10 single point with independent-particle optics (12 atoms, 36 k-points, 1 k-point for the optics, 48 empty bands): 82 s on 4 vCPUs (Intel Xeon).", "Together these used 2.5 vCPU-hours."]}}